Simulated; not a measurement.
{"property": "core-level binding energies and their shifts (XPS)", "surface": "bare GaN(10-10)", "species": "HF (hydrogen fluoride), after a reaction on the surface. It is split into F (bonded to the surface's Ga) and H (bonded to the surface's N). Within the adsorbate 1 F–H bond opened.", "structure_from": "r²SCAN+rVV10 in our DFT code relaxed it, after a search with a learned potential. That search was for the whole adsorbate and met this product on the way, so other products may lie lower, and the barrier to it wasn't calculated. In that functional it lies at -2.81 eV from the clean slab and the free adsorbate.", "series": ["Core levels of the products of the adsorption of the hydrides of C, N, O and F on bare GaN(10-10), changing the element", "Core levels of the products of the adsorption of the hydrogen halides on bare GaN(10-10), changing the halogen", "Core levels of the products of the adsorption of fluorinating gases on bare GaN(10-10), changing the gas", "Core levels of the products of the adsorption of HF on the bare nonpolar faces of hexagonal semiconductors, changing the compound", "Core levels of the products of the adsorption of HF on GaN(10-10), changing how the surface is ended"], "slab": "The slab was cut from the bulk crystal, with 4 bilayers and a bare, relaxed back. The lowest 2 are held. Here its cell has 48 Ga, 48 N, F and H in all, on 0.99 nm², which makes 1.01 of the added species per nm².", "definition": "A binding energy is the energy that takes one electron out of that atom's core shell, with the other electrons relaxed and the nuclei held, as in the main line of an X-ray photoelectron spectrum (XPS). It counts from the clean face's vacuum level, with the substrate's own lines held where they are on the clean face, as spectra are aligned in practice. A measured spectrum counts from the sample's Fermi level, and so lies several eV lower, so it's the distances between the lines here, the substrate's included, that compare with one. A shift is this line less the other, so that a positive one is a higher binding energy. Its initial-state part is the change in the depth of the shell's Kohn–Sham level without a hole, and its final-state part is the rest, which is negative where the hole is better screened. Satellites, multiplets and vibrations are left out.", "method": "Plane-wave PAW DFT in VASP 6.6.1, in r²SCAN, HSE06 and PBEsol, all on that one structure, with a cutoff of 450 eV, real-space projectors, Gaussian smearing of 0.05 eV, the Γ point, and the Coulomb kernel cut off across the vacuum. The PAW files are Ga_d, N_GW, F and H. Each energy is the difference of two self-consistent total energies, with and without the hole (ΔSCF). The hole is spherical and has no spin, and the rest of the core is frozen. The runs have no spin. The electron leaves the slab. Our own classical correction turns the thin slab, with a hole in every cell, into a thick solid with one hole. It treats the hole as a charge in a layered dielectric (after Komsa and Pasquarello, Phys. Rev. Lett. 110, 095505, 2013), whose permittivity is the slab's own answer to a field in r²SCAN. With a hole the bands' fillings are held, with few or no empty bands, so VASP's warnings of too few bands and of their order are expected. The energy is minimised until a step gains under 3 meV, or for at most 16 steps (twice, if those still gain over 30), in PBEsol from the ground state's orbitals, and then in each other functional from the last one's. That aims at the state which grows out of the ground state, though where the hole pulls an empty level down, electrons can drift into it. Charges are Bader's, from critic2, and count the hole's own. They're only a rough guide to a shift, since a hole makes its atom's basin swell, and the border between two atoms of one element moves easily. So a species' gain of Bader electrons overstates what the hole draws from the slab, most of all where its atom is bonded to the surface. A bond here is a distance within about 0.4 Å of the sum of two covalent radii.", "scale": "The calculation gives only differences, so each functional is made to match one measured line of each element, which no shift depends on: F 1s at 694.31 eV in HF gas (as given by Beach, 1985); Ga 2p3/2 at 1116.4 eV from the Fermi level in gallium (as given by the X-Ray Data Booklet), with HSE06 made to match r²SCAN on GaMe3 gas instead; N 1s at 405.52 eV in NH3 gas (as given by Jana and Herbert, 2023). ", "known_errors": "Our lab check was on OH, water and small molecules on oxides, half of them on TiO₂. r²SCAN missed 14 measured shifts between two lines of one element in one sample by 0.30 eV on average, or 11% of their mean size (HSE06 by 0.31 eV and PBEsol by 0.29 eV), and by 1.1 at most, and had the right sign in 14 of the 14 of 0.2 eV or more. It missed 4 distances between lines of unlike elements by 0.34 eV on average, or 0.16% (HSE06 by 0.26 eV and PBEsol by 0.53 eV), and by 0.5 at most. That met our own marks. It had no case like this one, with such a species on this sort of substrate, so these values' errors may be larger. The scale of Ga is set in a metallic crystal, and carries over to other materials less well. On such scales r²SCAN's binding energies of gases were off from measurements by -0.1 to +0.1 eV for Sn, -1.2 to -0.3 eV for Ti, -1.1 to -0.3 eV for Cr, +0.3 to +0.4 eV for Fe and +0.2 to +0.9 eV for Co (at most 0.3%), and no other element was tested. A distance between such a line and another element's has that error too, and shifts between like compounds should be surer. On the molecules by which we chose the PAW files, r²SCAN's shifts differed on average from those of all-electron PySCF, whose whole core relaxes, by 0.03 eV for F (3%; 8 molecules; 0.01 eV in the final-state part alone), 0.04 eV for Ga (2%; 4 molecules; 0.29 eV in the final-state part alone) and 0.04 eV for N (1%; 8 molecules; 0.02 eV in the final-state part alone). In tests on a few insulators and semiconductors, a line moved by 0.03 eV on average and 0.16 at most with the holes twice as far apart, at the same coverage (21 holes, in PBEsol); by 0.03 eV on average and 0.10 at most with a thicker slab (9 holes, in PBEsol); by 0.01 eV on average and 0.08 at most with a finer k-mesh (15 holes, in PBEsol); by 0.03 eV on average and 0.13 at most with a cutoff of 600 eV and exact projectors (9 holes, in r²SCAN). Between our thin slabs of one compound, the distance of the substrate's own lines from each other varies by up to about 0.4 eV (0.7 in SrTiO₃). No shift of a surface species from a free molecule was checked against measurements, and such a one also has the error of the face's vacuum level. The lines are for this coverage, and include the field of the species in the other cells. In three PBEsol tests outside metals, a quarter of the coverage moved a line by 0.14 to 0.37 eV, or 14 to 27% of the species' change to the vacuum level. A line also depends on its structure: bonds 0.02 Å shorter moved one molecule's Hf 4f by 0.22 eV.", "substrate": {"about": "Its own lines are of a hole on one atom near the clean slab's middle, which is only 5 Å under its outermost atoms, moved by their initial-state shifts to the mean of that element's atoms there.", "binding_energy_eV": {"Ga 2p3/2": {"r²SCAN": 1121.56, "HSE06": 1121.52, "PBEsol": 1121.49}, "N 1s": {"r²SCAN": 401.79, "HSE06": 401.79, "PBEsol": 402.08}}, "electronic_permittivity_in_the_slab's_middle_in_r²SCAN": 5.8, "change_of_the_vacuum_level_from_the_clean_face's_in_r²SCAN_eV": 0.46}, "lines": [{"line": "F 1s", "atom": "F1", "which_is": "F, bonded to Ga of the surface", "atoms_like_it_with_itself": 1, "bond_lengths_ang": {"surface Ga": [1.77]}, "height_over_the_clean_face's_outermost_heavy_atom_ang": 1.8, "binding_energy_eV": {"r²SCAN": 688.67, "HSE06": 688.57, "PBEsol": 688.75}, "shifts": [{"from": "free HF's F bonded to H", "eV": {"r²SCAN": -5.64, "HSE06": -5.74, "PBEsol": -5.56}, "initial-state_part_in_r²SCAN_eV": -2.02, "final-state_part_in_r²SCAN_eV": -3.62}], "in_r²SCAN": {"bader_charge_without_and_with_the_hole_e": [-0.75, 0.02], "species'_gain_of_bader_electrons_with_the_hole": 0.23, "correction_for_the_hole's_images_already_included_eV": 3.35}}, {"line": "Ga 2p3/2", "atom": "Ga2", "which_is": "surface Ga bonded to 3 N, and to F of the species", "atoms_like_it_with_itself": 1, "bond_lengths_ang": {"N": [1.93, 1.93, 1.95], "species F": [1.77]}, "height_over_the_clean_face's_outermost_heavy_atom_ang": 0.0, "binding_energy_eV": {"r²SCAN": 1121.96, "HSE06": 1121.97, "PBEsol": 1121.85}, "shifts": [{"from": "the substrate's own line", "eV": {"r²SCAN": 0.4, "HSE06": 0.45, "PBEsol": 0.36}, "initial-state_part_in_r²SCAN_eV": -0.17, "final-state_part_in_r²SCAN_eV": 0.57}], "in_r²SCAN": {"bader_charge_without_and_with_the_hole_e": [1.75, 2.11], "correction_for_the_hole's_images_already_included_eV": 3.04}}, {"line": "N 1s", "atom": "N3", "which_is": "surface N bonded to H and 3 Ga", "atoms_like_it_with_itself": 1, "bond_lengths_ang": {"H": [1.02], "Ga": [1.93, 1.93, 1.95]}, "height_over_the_clean_face's_outermost_heavy_atom_ang": 0.0, "binding_energy_eV": {"r²SCAN": 402.71, "HSE06": 402.71, "PBEsol": 402.9}, "shifts": [{"from": "the substrate's own line", "eV": {"r²SCAN": 0.92, "HSE06": 0.92, "PBEsol": 0.82}, "initial-state_part_in_r²SCAN_eV": 0.13, "final-state_part_in_r²SCAN_eV": 0.79}], "in_r²SCAN": {"bader_charge_without_and_with_the_hole_e": [-1.5, -1.32], "correction_for_the_hole's_images_already_included_eV": 3.03}}], "agreement_of_the_functionals": {"shifts_whose_sign_they_agree_on": 3, "shifts_whose_sign_they_disagree_on": 0, "their_mean_span": "0.12 eV, or 5% of the shifts' mean size"}, "clean_face's_top_atoms'_binding_energies_in_r²SCAN_eV": ["N bonded to 3 Ga, 0.0 Å deep: 400.98", "Ga bonded to 3 N, 0.3 Å deep: 1122.21", "Ga bonded to 4 N, 0.8 Å deep: 1121.22", "N bonded to 4 Ga, 0.9 Å deep: 402.21"], "structure": {"about": "In Å, with z along the outward normal. The atoms with lines are numbered, and the rest of the species and the slab's nearest atoms follow.", "cell_ang": [[10.845, 0.0, 0.0], [-4.937, 9.095, 0.0], [0.0, 0.0, 21.0]], "atoms": ["F1 0.00 0.00 0.00", "Ga2 -0.17 0.32 -1.73", "N3 -1.10 2.03 -1.79", "H -1.22 2.26 -0.80", "Ga -2.83 1.81 -2.62", "Ga 0.03 3.36 -2.62", "N -1.25 -0.99 -2.65", "N 1.52 0.52 -2.65", "N -2.49 1.29 -4.49", "N 0.28 2.79 -4.49", "Ga -5.28 6.39 -2.55", "Ga -2.48 7.91 -2.55", "N -3.72 3.53 -2.65", "N -0.93 5.05 -2.65", "N 1.68 3.55 -1.75", "N -3.89 0.53 -1.75", "Ga 2.54 1.97 -2.00", "Ga -3.02 -1.05 -2.00", "Ga -1.56 -0.42 -4.51", "Ga 1.21 1.08 -4.51", "N -3.57 6.59 -1.80", "Ga -2.72 5.03 -2.04"]}, "run_times": ["the ground state of a slab in VASP, in PBEsol and then r²SCAN and then HSE06, with its answer to a field (98 atoms): 1,223 s on 16 vCPUs (Intel Xeon).", "a core hole of a slab in VASP, in PBEsol and then r²SCAN and then HSE06, 3 runs (98 atoms): 924 to 956 s each on 16 vCPUs (AMD EPYC)."]}